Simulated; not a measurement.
{"formula": "MgCoF5", "space_group": "P2_1/c", "property": "Bader charges", "method": {"name": "r²SCAN+U (U = 2.3 eV on Co), with Bader's analysis of the density", "program": "our DFT code", "known_error": "In our tests on over 100 crystals, our DFT code's and VASP's mean charges of an element differed by 0.01 e in the median, and by about 0.3 e at most, in perchlorates, where our DFT code's match a calculation with all the electrons."}, "notes": ["Sites are numbered by element in the order of the structure's list, and are given only where an element's atoms differ by 0.05 e or more.", "A Bader charge is not an oxidation state: in a salt it's usually smaller, and in an alloy it also counts how the atoms share the space.", "Our own script averages the atoms' charges, and gives any maximum of the density on a bond between two like atoms of a non-metal or metalloid to those atoms.", "The remaining notes are on the crystal's structure and ground state.", "In our tests on five chlorides and bromides, the gap in r²SCAN with a U was up to 1.5 eV too narrow. We have tested no fluoride, whose gap may be several eV too narrow.", "r²SCAN+U can choose the wrong magnetic order, or give one to a crystal that really has none."], "values": {"mean_charges_e": {"Mg": 1.81, "Co": 2.03, "F": -0.77}, "charges_of_unlike_sites_e": {"F1": -0.78, "F2": -0.8, "F3": -0.76, "F4": -0.76, "F5": -0.74}, "mean_basin_volumes_Å3": {"Mg": 4.7, "Co": 7.3, "F": 14.1}}, "structure": {"cell": {"a": 5.061, "b": 9.464, "c": 7.321, "beta": 109.31}, "sites": [["Mg", "4e", 0.0254, 0.0142, 0.2299], ["Co", "4e", 0.3943, 0.2416, 0.6234], ["F", "4e", 0.0882, 0.1172, 0.6021], ["F", "4e", 0.1412, 0.1081, 0.0081], ["F", "4e", 0.2938, 0.6405, 0.3378], ["F", "4e", 0.3284, 0.1769, 0.3557], ["F", "4e", 0.3641, 0.5967, 0.7704]], "relaxed_in": "r²SCAN+U (U = 2.3 eV on Co)", "starting_structure": "a calculated one from the Alexandria database"}, "ground_state": {"method": "r²SCAN+U", "program": "our DFT code", "energy_above_hull_meV_per_atom": 48, "magnetic_order": "antiferromagnetic"}, "notes_on_the_results": {"notes": ["The remaining notes are on the crystal's structure and ground state.", "Another structure of this formula, one built by analogy with a form of ZnCoF₅, in space group P-1, lies 14 meV per atom below the crystal."]}, "run_times": {"this_property": ["Our DFT code, r²SCAN+U single point with Bader charges (28 atoms, 120 k-points, spin-polarised): 2.4 min on 16 vCPUs (Intel Xeon)."]}}